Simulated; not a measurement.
{"formula": "NdPt2Si2", "space_group": "P4/nmm", "property": "electric field gradients and quadrupole couplings", "method": {"name": "r²SCAN", "program": "our DFT code", "known_error": "These runs use's own PAW data, which differ from the ground state's."}, "notes": ["The gradients are for atoms at rest. Vzz is the tensor's principal value of largest size. A site's number counts its element's sites in the structure's order.", "Spin–orbit coupling is left out, which can move the gradients at and beside Pt. In our tests it moved some heavy elements' by next to nothing, and Bi's in Bi₂Se₃ by over half.", "In our tests on five metals of lanthanides with 4f in the core, each relaxed in both codes, our DFT code's and VASP's gradients at atoms other than the lanthanide and Pt differed by up to a quarter, and small ones and their asymmetries by more.", "The remaining notes are on the crystal's structure and ground state.", "Nd is calculated as trivalent, with its 4f electrons held in the core, so their moment and levels are left out. Its PAW file is pslibrary's, regenerated with an added f projector that was set by agreement with VASP.", "The ground state's values with spin–orbit coupling are our DFT code's without it, plus the changes that VASP finds in r²SCAN, since our DFT code can't add it with our PAW files that hold 4f electrons in the core."], "caution": "Some of these results are doubtful; see the notes after them.", "values": {"sites": {"Nd": {"Vzz_1e21_V_per_m2": null}, "Pt1": {"Vzz_1e21_V_per_m2": -5.88, "asymmetry": 0.0, "Vzz_axis": "along c"}, "Pt2": {"Vzz_1e21_V_per_m2": 2.26, "asymmetry": 0.0, "Vzz_axis": "along c (towards a neighbouring Si)"}, "Si1": {"Vzz_1e21_V_per_m2": -2.65, "asymmetry": 0.0}, "Si2": {"Vzz_1e21_V_per_m2": -0.37, "asymmetry": 0.0}}}, "structure": {"origin_choice": 2, "cell": {"a": 4.255, "c": 9.818}, "sites": [["Nd", "2c", 0.25, 0.25, 0.2554], ["Pt", "2a", 0.75, 0.25, 0], ["Pt", "2c", 0.25, 0.25, 0.6208], ["Si", "2b", 0.75, 0.25, 0.5], ["Si", "2c", 0.25, 0.25, 0.8691]], "relaxed_in": "r²SCAN", "starting_structure": "a calculated one from the Materials Project"}, "ground_state": {"method": "r²SCAN", "program": "our DFT code", "energy_above_hull_meV_per_atom": 0, "magnetic_order_without_4f_moments": "none"}, "notes_on_the_results": {"notes": ["In 10²¹ V/m², Vzz comes out as +3.75 (asymmetry 0.00) at Nd. That isn't given as a value, since the 4f electrons are frozen as a round shell, which leaves out their own gradient.", "By Löwdin's projections in our DFT code, Pt1's d orbitals hold 8.99 electrons, and dxy + dx²−y² − (dxz + dyz)/2 − dz² is −0.01, with z along the axis of Vzz; Pt2's d orbitals hold 8.92 electrons, and dxy + dx²−y² − (dxz + dyz)/2 − dz² is −0.05, with z along the axis of Vzz. These counts move charge from anions to cations, so they compare only between sites with like neighbours, and to about 0.03 electron. A positive imbalance makes Vzz more positive, but uneven p orbitals, which aren't counted, often outweigh it.", "The gradient at Pt1 and Pt2 is what is left of large parts that cancel.", "At Si1 and Si2, a coarser mesh of k-points may change the gradient by up to a quarter, or by 0.04 × 10²¹ V/m² where it is small.", "We haven't compared a gradient at Pt1 and Pt2 with measurement, so the known error doesn't cover it."]}, "run_times": {"this_property": ["Our DFT code, r²SCAN single point with electric field gradients (10 atoms, 2,250 k-points): 1.7 min on 4 vCPUs (Intel Xeon).", "Our DFT code, r²SCAN single point with electric field gradients on a coarser k-mesh as a check (10 atoms, 1,024 k-points): 46 s on 4 vCPUs (Intel Xeon).", "Our DFT code, r²SCAN single point (10 atoms, 486 k-points): 19 s on 4 vCPUs (AMD EPYC).", "Together these used 11 vCPU-minutes."]}}